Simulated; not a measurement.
{"formula": "La2CuO4", "space_group": "I4/mmm", "property": "pair of antisites", "of": {"defect": "Cu and La on each other's sites", "charge": 0}, "method": {"name": "r²SCAN supercell, relaxed in a fixed cell", "program": "dft", "known_error": "It wasn't checked against measurement; in seven tests a larger cell changed it by up to 0.34 eV, and may change it by more where the two atoms aren't neighbours or leave their sites."}, "notes": ["Only the neutral defect was calculated, though in a crystal with a gap a charged one may cost less.", "The remaining notes are on the crystal's structure and ground state.", "r²SCAN can choose the wrong magnetic order, or give one to a crystal that really has none."], "caution": "The crystal's structure or ground state is in some doubt; see the notes after the results.", "structure": {"cell": {"a": 3.991, "c": 12.625}, "sites": [["La", "4e", 0, 0, 0.3515], ["Cu", "2a", 0, 0, 0], ["O", "4c", 0, 0.5, 0], ["O", "4d", 0, 0.5, 0.25]], "relaxed_in": "r²SCAN", "starting_structure": "a calculated one from the Materials Project"}, "values": {"energy_to_exchange_two_nearby_atoms_eV": null}, "ground_state": {"method": "r²SCAN", "program": "dft", "energy_above_hull_meV_per_atom": 0, "magnetic_order": "antiferromagnetic"}, "notes_on_the_results": {"notes": ["Its energy isn't settled. The electrons or holes that it frees crowd the bands of so small a supercell, which can make its energy far too high. In a supercell of 84 atoms that repeats every 11.3 Å, the calculation gave 0.62 eV for the exchange of Cu–La (3.39 Å). That is after 0.66 eV was taken off, by an estimate, for electrons or holes that crowd the bands. The cell's net moment changed by 0.97 μB. A lone swap's energy in this crystal may be very different, so nothing here counts as a value. A learned potential (PET-OMat) gave DFT its first guess.", "The remaining notes are on the crystal's structure and ground state.", "Without a U, the gap in r²SCAN of a compound with moments on an open d shell can be several times too narrow."]}, "run_times": {"this_property": ["The learned potential PET-OMat, relaxations of a supercell with an antisite pair (84 atoms, 1 defect position): 39 s on 16 vCPUs (AMD EPYC).", "r²SCAN relaxation in a fixed cell, 2 runs (84 atoms, 2×2×2 k-mesh, spin-polarised): 19 min (5 steps) and 19 min (6 steps) on 16 vCPUs (AMD EPYC).", "r²SCAN single point, 6 runs (spin-polarised): from 14 s (14 atoms, 270 k-points) to 11 min (84 atoms, 45 k-points) on 16 vCPUs, summing to 21 min.", "r²SCAN single point (14 atoms, 48 k-points, spin-polarised): 21 s on 4 vCPUs (AMD EPYC).", "Together these used 16 vCPU-hours.", "Its runs, timed or not, include those on the perfect crystal."]}}